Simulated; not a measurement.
{"material": "amorphous Sn₀.₆Ta₀.₄O₂.₂ on GaN", "family": "amorphous insulators on GaN and silicon carbide", "design": {"channel": "GaN", "host": "Sn", "guest": "Ta", "share": 0.4, "nitrogen": 0}, "what": "one cell of amorphous Sn₀.₆Ta₀.₄O₂.₂", "formula": "Sn21Ta14O77", "method": "Quenched from the melt with the learned potential PET-MAD, which also gave the vibrations, and relaxed with its cell in r²SCAN (our DFT code). The gap with vibrations is from one snapshot, so its difference from the gap at rest is noisy. A gap is at Γ. It passes over one filled level for every 20 anions, and up to as many empty ones that are spread over fewer than ten atoms. The optical permittivity is from r²SCAN in VASP.", "check_against_measurements": {"summary": "Barriers for holes were compared with 18 photoemission values from three groups, mostly of simple oxides on GaN. A change of insulator within one group's values was 0.63 eV off, against 1.03 eV for predicting no change, but among the metal oxides alone it was hardly better than predicting no change. Barriers for electrons failed the same check (1.6 eV off, no better than no change), and oxynitrides, the interface's own dipole and the other properties are unchecked.", "properties": {"barrier for holes": {"bar": "missed, with an error in a change of 0.63 eV, where 0.5 was allowed and predicting no change gives 1.03", "least_change_taken_as_resolved": "0.65 eV"}}, "failed": {"barrier for electrons": "an error in a change of 1.63 eV, against a bar of 0.50 and 1.60 for predicting no change"}}, "known_limit": "Against 12 measured cases on GaN and SiC, ten of this method's conduction edges were within about 0.8 eV, as often high as low. MgO's was about 3 eV too low, and that of an oxide of Al and Ti 1.5 eV too high. So a change in the barrier for electrons between insulators was no better than predicting none.", "caveats": ["By our own rule, a cell is partly crystallised if its cations' strongest Bragg peak is over half a perfect crystal's. Glassy ones have 0.15 to 0.4 of it, and some lie between.", "The hybrid's gaps of these glasses can miss those of real films by about 2 eV either way. Silica's is 9.9 eV against a measured 8.9 (Afanas'ev and Stesmans, 2000), and MgO's barriers on GaN are 2.3 eV for holes and 0.1 for electrons, against a measured 1.2 and 2.8 (Supardan and colleagues, 2019)."], "quench_ps": 14.7, "partly_crystallised": false, "density_g_cm3": 6.319, "optical_permittivity_zz": 3.828, "gap_ev": {"r2scan": 2.833, "hse06": 3.898, "dielectric_dependent_pbe0": 4.755, "dielectric_dependent_pbe0_with_vibrations": 4.432}, "cations": {"Sn": {"anions_around": 5.524, "median_bond_angstrom": 2.052}, "Ta": {"anions_around": 5.857, "median_bond_angstrom": 1.962}}, "largest_force_left_ev_angstrom": 0.045, "structure_from_learned_potential": {"lattice_angstrom": [[11.855, 0.0, 0.0], [0.0, 11.855, 0.0], [0.0, 0.0, 11.855]], "sites_fractional": [["O", 0.0716, 0.336, 0.001], ["Sn", 0.0509, 0.9335, 0.1032], ["Sn", 0.7464, 0.4269, 0.8086], ["Sn", 0.6774, 0.1365, 0.9039], ["Ta", 0.1527, 0.9505, 0.4005], ["O", 0.3672, 0.1134, 0.2028], ["O", 0.1522, 0.1179, 0.0872], ["O", 0.5317, 0.3836, 0.4934], ["Ta", 0.7501, 0.3907, 0.1052], ["O", 0.1091, 0.9525, 0.5535], ["O", 0.5486, 0.0221, 0.8068], ["O", 0.6949, 0.3567, 0.2809], ["Sn", 0.4411, 0.8271, 0.4512], ["O", 0.4337, 0.5468, 0.6736], ["O", 0.5377, 0.224, 0.8962], ["O", 0.8796, 0.094, 0.5558], ["O", 0.4394, 0.7847, 0.2776], ["O", 0.5316, 0.1568, 0.4722], ["O", 0.4433, 0.2241, 0.6732], ["Sn", 0.795, 0.1207, 0.1601], ["Ta", 0.7671, 0.5148, 0.3471], ["Ta", 0.0328, 0.4478, 0.6944], ["Sn", 0.5604, 0.923, 0.2532], ["Sn", 0.5218, 0.4263, 0.253], ["O", 0.6902, 0.834, 0.6363], ["O", 0.2684, 0.699, 0.8287], ["O", 0.6602, 0.8264, 0.8902], ["O", 0.6114, 0.8563, 0.4011], ["O", 0.8858, 0.4793, 0.7397], ["Sn", 0.9469, 0.9449, 0.848], ["O", 0.1781, 0.9165, 0.2229], ["Ta", 0.1606, 0.1588, 0.7262], ["O", 0.46, 0.6279, 0.9937], ["O", 0.721, 0.5765, 0.5276], ["O", 0.153, 0.3231, 0.239], ["O", 0.8228, 0.5074, 0.1998], ["Ta", 0.3026, 0.6231, 0.9639], ["O", 0.8384, 0.8477, 0.4666], ["O", 0.9348, 0.8616, 0.7068], ["O", 0.0475, 0.7506, 0.4195], ["Ta", 0.3042, 0.1595, 0.0704], ["O", 0.0319, 0.236, 0.4032], ["Sn", 0.9422, 0.9382, 0.5606], ["Ta", 0.7349, 0.8524, 0.0532], ["O", 0.7303, 0.0249, 0.0276], ["O", 0.1528, 0.4009, 0.5852], ["O", 0.9951, 0.9599, 0.36], ["O", 0.5991, 0.4418, 0.1036], ["Ta", 0.1917, 0.3784, 0.9053], ["Sn", 0.6463, 0.2067, 0.3527], ["O", 0.926, 0.2965, 0.6161], ["O", 0.4925, 0.7407, 0.8019], ["O", 0.8792, 0.8641, 0.981], ["O", 0.316, 0.4794, 0.8874], ["O", 0.2649, 0.243, 0.8361], ["Sn", 0.5729, 0.8746, 0.7404], ["O", 0.314, 0.2905, 0.4202], ["O", 0.7002, 0.6919, 0.046], ["O", 0.6792, 0.1701, 0.6856], ["O", 0.3678, 0.0682, 0.9636], ["O", 0.4444, 0.9846, 0.3656], ["O", 0.2, 0.6422, 0.2931], ["O", 0.111, 0.5044, 0.8167], ["O", 0.5753, 0.8788, 0.0979], ["O", 0.8179, 0.1651, 0.3318], ["O", 0.6355, 0.3999, 0.6823], ["O", 0.7054, 0.2331, 0.0636], ["Sn", 0.8529, 0.1684, 0.71], ["Ta", 0.1651, 0.3149, 0.455], ["Sn", 0.2138, 0.4823, 0.2208], ["O", 0.0141, 0.0891, 0.7558], ["O", 0.3749, 0.494, 0.2495], ["O", 0.8846, 0.2824, 0.1537], ["O", 0.997, 0.7914, 0.1728], ["O", 0.0873, 0.3064, 0.7757], ["O", 0.8105, 0.6723, 0.3541], ["Sn", 0.3888, 0.1491, 0.3666], ["Ta", 0.8833, 0.2555, 0.4601], ["Sn", 0.9113, 0.8094, 0.3136], ["O", 0.6107, 0.5443, 0.3339], ["O", 0.721, 0.2607, 0.4966], ["O", 0.1451, 0.4745, 0.3896], ["O", 0.8718, 0.4098, 0.4173], ["O", 0.2701, 0.8362, 0.407], ["O", 0.5286, 0.686, 0.5079], ["O", 0.7939, 0.2635, 0.8418], ["O", 0.1991, 0.5259, 0.0572], ["O", 0.4214, 0.8472, 0.6225], ["O", 0.033, 0.5725, 0.5785], ["O", 0.1668, 0.1942, 0.578], ["Sn", 0.5616, 0.5258, 0.5716], ["Sn", 0.701, 0.7446, 0.4946], ["Sn", 0.4158, 0.136, 0.815], ["Ta", 0.5964, 0.6754, 0.9248], ["O", 0.2505, 0.6698, 0.5597], ["O", 0.6461, 0.0724, 0.2452], ["O", 0.6562, 0.5696, 0.8316], ["O", 0.7819, 0.8728, 0.2063], ["O", 0.8069, 0.0439, 0.82], ["O", 0.9565, 0.0749, 0.1382], ["Sn", 0.0443, 0.2425, 0.1353], ["Sn", 0.2779, 0.7768, 0.2301], ["O", 0.2799, 0.0577, 0.74], ["O", 0.7917, 0.4478, 0.9691], ["Sn", 0.3628, 0.6943, 0.6902], ["O", 0.2946, 0.3115, 0.0376], ["Ta", 0.1321, 0.626, 0.4679], ["Ta", 0.5767, 0.2599, 0.6027], ["O", 0.4993, 0.2618, 0.2816], ["O", 0.2737, 0.7435, 0.0694], ["O", 0.2294, 0.0836, 0.3923], ["O", 0.0854, 0.9472, 0.9424]]}, "structure_after_r2scan": {"lattice_angstrom": [[11.953, -0.006, -0.238], [-0.006, 11.744, 0.398], [-0.238, 0.398, 11.732]], "sites_fractional": [["O", 0.0911, 0.3245, 0.995], ["Sn", 0.0475, 0.9595, 0.13], ["Sn", 0.7578, 0.4201, 0.8169], ["Sn", 0.6717, 0.1155, 0.8644], ["Ta", 0.1609, 0.9586, 0.3944], ["O", 0.4052, 0.0902, 0.2045], ["O", 0.1522, 0.1113, 0.1186], ["O", 0.532, 0.3999, 0.4972], ["Ta", 0.7882, 0.4051, 0.1172], ["O", 0.0954, 0.9527, 0.5366], ["O", 0.5449, 0.0031, 0.794], ["O", 0.6877, 0.3865, 0.2678], ["Sn", 0.4385, 0.8331, 0.4683], ["O", 0.4279, 0.5301, 0.6734], ["O", 0.5352, 0.1969, 0.8977], ["O", 0.8719, 0.0959, 0.5532], ["O", 0.4365, 0.8021, 0.2926], ["O", 0.5327, 0.1759, 0.4552], ["O", 0.4539, 0.2096, 0.6645], ["Sn", 0.7807, 0.0969, 0.1637], ["Ta", 0.7486, 0.5369, 0.3442], ["Ta", 0.0289, 0.4316, 0.6788], ["Sn", 0.5316, 0.9506, 0.2635], ["Sn", 0.5229, 0.4568, 0.199], ["O", 0.6907, 0.8246, 0.6464], ["O", 0.2682, 0.6859, 0.847], ["O", 0.6404, 0.81, 0.9097], ["O", 0.6066, 0.8768, 0.4106], ["O", 0.893, 0.4681, 0.739], ["Sn", 0.9406, 0.9267, 0.8622], ["O", 0.198, 0.92, 0.2225], ["Ta", 0.1574, 0.1417, 0.7192], ["O", 0.4585, 0.6197, 0.0111], ["O", 0.7169, 0.5838, 0.519], ["O", 0.1713, 0.3167, 0.2442], ["O", 0.8189, 0.5425, 0.2062], ["Ta", 0.297, 0.6136, 0.9939], ["O", 0.8529, 0.8581, 0.4724], ["O", 0.9467, 0.8409, 0.7251], ["O", 0.0505, 0.7449, 0.4099], ["Ta", 0.3058, 0.1213, 0.0769], ["O", 0.0221, 0.2386, 0.3925], ["Sn", 0.9406, 0.9427, 0.5872], ["Ta", 0.7176, 0.8519, 0.0585], ["O", 0.7196, 0.0331, 0.0139], ["O", 0.1459, 0.3855, 0.5728], ["O", 0.0155, 0.971, 0.3161], ["O", 0.6229, 0.4809, 0.0646], ["Ta", 0.2008, 0.3549, 0.89], ["Sn", 0.641, 0.2311, 0.3313], ["O", 0.9249, 0.2969, 0.6079], ["O", 0.5006, 0.7021, 0.8091], ["O", 0.8543, 0.8487, 0.9819], ["O", 0.3069, 0.4662, 0.9236], ["O", 0.2742, 0.2343, 0.8112], ["Sn", 0.5678, 0.8471, 0.7472], ["O", 0.3173, 0.2982, 0.4238], ["O", 0.6939, 0.6932, 0.08], ["O", 0.6827, 0.1675, 0.686], ["O", 0.3511, 0.0411, 0.9605], ["O", 0.433, 0.9964, 0.3981], ["O", 0.2285, 0.6345, 0.3155], ["O", 0.1298, 0.4809, 0.7908], ["O", 0.5769, 0.8917, 0.1223], ["O", 0.8111, 0.1804, 0.3198], ["O", 0.6438, 0.3963, 0.6865], ["O", 0.7334, 0.2537, 0.1029], ["Sn", 0.858, 0.1682, 0.707], ["Ta", 0.1629, 0.3037, 0.4437], ["Sn", 0.208, 0.486, 0.2269], ["O", 0.0124, 0.0657, 0.7394], ["O", 0.3643, 0.5047, 0.174], ["O", 0.9307, 0.3521, 0.1763], ["O", 0.9955, 0.8023, 0.1746], ["O", 0.0811, 0.2798, 0.7711], ["O", 0.7911, 0.7012, 0.3496], ["Sn", 0.3882, 0.1653, 0.3601], ["Ta", 0.8764, 0.2633, 0.4467], ["Sn", 0.9126, 0.8205, 0.3144], ["O", 0.5944, 0.5651, 0.3059], ["O", 0.7166, 0.2634, 0.4874], ["O", 0.1306, 0.4702, 0.3803], ["O", 0.8574, 0.4203, 0.4105], ["O", 0.2678, 0.8369, 0.4229], ["O", 0.5315, 0.6917, 0.5136], ["O", 0.7986, 0.2496, 0.8448], ["O", 0.1669, 0.5541, 0.0743], ["O", 0.4166, 0.8318, 0.64], ["O", 0.0223, 0.5599, 0.5639], ["O", 0.1632, 0.1775, 0.568], ["Sn", 0.5645, 0.532, 0.586], ["Sn", 0.7041, 0.7596, 0.4944], ["Sn", 0.4128, 0.1186, 0.8108], ["Ta", 0.6011, 0.64, 0.9535], ["O", 0.2394, 0.6561, 0.5778], ["O", 0.6324, 0.0865, 0.2485], ["O", 0.6689, 0.5598, 0.8432], ["O", 0.797, 0.9183, 0.2027], ["O", 0.8098, 0.0277, 0.8049], ["O", 0.9444, 0.1073, 0.1255], ["Sn", 0.0495, 0.2484, 0.1427], ["Sn", 0.2823, 0.7756, 0.2368], ["O", 0.2779, 0.0408, 0.7376], ["O", 0.826, 0.4439, 0.9702], ["Sn", 0.3566, 0.6715, 0.7098], ["O", 0.3051, 0.2678, 0.0266], ["Ta", 0.1332, 0.6195, 0.4677], ["Ta", 0.5776, 0.2643, 0.5908], ["O", 0.4898, 0.2931, 0.2599], ["O", 0.2892, 0.7489, 0.0773], ["O", 0.2253, 0.1022, 0.3748], ["O", 0.067, 0.9639, 0.9632]]}, "run_times": ["r²SCAN and HSE06 on the channel's crystal in our DFT code (4 atoms): 11 s on 16 vCPUs (Intel Xeon).", "melt, quench and vibrations of the glass with PET-MAD, 6 runs (112 atoms): 1,865 to 2,452 s each on 4 vCPUs (AMD EPYC).", "r²SCAN relaxation of the glass in our DFT code, 6 runs (112 atoms): 153 to 952 s each on 16 vCPUs (AMD EPYC, Intel Xeon).", "levels of the glass in our DFT code, once with HSE06 and twice with dielectric-dependent PBE0, 6 runs (112 atoms): 381 to 1,181 s each on 16 vCPUs (AMD EPYC, Intel Xeon).", "melt and quench of the insulator on the channel with PET-MAD, 10 runs (289 atoms): 786 to 1,802 s each on 16 vCPUs (AMD EPYC, Intel Xeon).", "r²SCAN relaxation of the stack in our DFT code, 10 runs (379 atoms): 416 to 886 s each on 16 vCPUs (AMD EPYC, Intel Xeon)."]}